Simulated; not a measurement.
{"formula": "FeGa3", "space_group": "P4_2/mnm", "property": "the gap in a hybrid whose share of exact exchange follows the crystal's screening", "method": {"name": "a dielectric-dependent hybrid, starting from the crystal as relaxed in r²SCAN", "program": "dft", "run_in": "DD-r²SCANH with spin–orbit coupling", "in_general": "DD-r²SCANH is r²SCAN with a share 1/ε∞ of exact exchange at every range. Elements beyond Ni bring spin–orbit coupling, except beside some lanthanides. Zero-point motion, narrowing wide gaps by up to 1 eV, is omitted. Allowing for both, over 39 solids (Riemelmoser et al., 2026, Nat. Commun. 17, 8323) its mean error was 0.1 eV for gaps under 4.5 eV and 0.4 above. HSE06 rivals it only below 2 eV. The DFT code gives the permittivity and the levels, and our own scripts find the band edges among them.", "caveats": ["This hybrid has no fitted number, but its authors chose r²SCAN as its base by agreement with measured band gaps, and this crystal may have been among those compared."]}, "notes": ["The DFT code calculated the crystal as relaxed in r²SCAN, with no atom moved, in the dielectric-dependent hybrid DD-r²SCANH, which here is r²SCAN with 4.5% exact exchange at every range."], "values": {"band_gap_by_DD-r²SCANH_in_eV": 0.81, "excess_of_the_least_direct_gap_over_the_band_gap_by_DD-r²SCANH_in_eV": 0.37, "electronic_permittivity_by_r²SCAN": 22.26}, "structure": {"cell": {"a": 6.185, "c": 6.495}, "sites": [["Fe", "4f", 0.157, 0.157, 0], ["Ga", "4c", 0, 0.5, 0], ["Ga", "8j", 0.3447, 0.3447, 0.2637]], "relaxed_in": "r²SCAN", "starting_structure": "a measured one from the Crystallography Open Database"}, "notes_on_the_results": {"notes": ["That share is the inverse of the electronic permittivity, which by perturbation theory in r²SCAN is 22.3, the mean of the principal values 22.2, 22.3 and 22.3.", "Band gap in DD-r²SCANH, with spin–orbit coupling: 0.81 eV, indirect, from a point near k = (0.42, 0.42, 0.5) to a point near k = (0, 0, 0.39). The least direct gap is 1.18 eV, at a point near k = (0, 0, 0.39). Without the coupling the band gap is 0.82 eV. Here k is in the reciprocal axes of the conventional cell."]}, "run_times": {"this_calculation": ["r²SCAN DFPT permittivity and Born charges with their ground state (16 atoms, 5×5×5 k-mesh, 10×10×10 k-mesh for the field's response in a reduced basis): 6.2 min on 16 vCPUs (Intel Xeon).", "r²SCAN-based global hybrid single point (16 atoms, 54 k-points): 23 s on 16 vCPUs (AMD EPYC).", "r²SCAN-based global hybrid single point with band energies (16 atoms, 54 k-points, bands at 6 k-points): 84 s on 16 vCPUs (AMD EPYC).", "r²SCAN+SOC single point with band energies (16 atoms, 48 k-points, with a search for the band edges over many further k-points): 4.6 min on 16 vCPUs (AMD EPYC).", "r²SCAN-based global hybrid+SOC single point (16 atoms, 54 k-points): 4.0 min on 32 vCPUs (AMD EPYC).", "r²SCAN-based global hybrid+SOC single point with band energies (16 atoms, 54 k-points, bands at 2 k-points): 6.2 min on 16 vCPUs (AMD EPYC).", "Together these used 7.1 vCPU-hours."]}}